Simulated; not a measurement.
{"formula": "CaFe2AmO6", "space_group": "P2_1", "property": "magnetic ground state among collinear orders", "method": {"name": "r²SCAN+U (U = 2.5 eV on Fe)", "program": "dft", "known_error": "On oxides and halides with a U in our tests, it told rightly whether a magnet has a net moment or is an antiferromagnet in 158 of 184, missed measured ordered moments by 0.3 μB on average, and gave an order to 10 of 11 that really have none."}, "notes": ["The moments are spins alone, and a site's is that within a sphere whose radius is about 0.4 of its atom's shortest bond.", "A label such as Fe1 counts that element's sites, in the structure's order.", "The values with spin–orbit coupling rest on a further run, with no atom moved and the spins started along c. All the others leave it out.", "Nearly all the compounds of Am from which the hull is built are copies of like elements' compounds, so a missing competing phase is likelier than usual.", "A partly filled 5f shell has several states in r²SCAN, and a calculation can end in one that is up to 0.1 eV per atom above the lowest, with another gap and another ranking of the magnetic orders. An order of the 5f electrons can distort a crystal far more here than it really does: in our tests it strained a cubic one by 3.5%. In our tests against measurement, r²SCAN bound trivalent americium too weakly, by about 0.8 eV for each Am atom, and tetravalent by 0.4. So it can make americium divalent where it really isn't.", "The moments on americium are the spins alone, without the orbital moment. In trivalent americium, the usual kind, the orbital moment cancels the spin, so americium may really have no moment.", "The fillings of the 5f orbitals in these states weren't compared, so some of the difference between them may not be a coupling of the spins.", "r²SCAN puts the filled 5f levels of americium too high and the empty ones too low, so the real gap may be much wider than r²SCAN's, as it was by 1.5 to 2 eV in our tests of three dioxides.", "With spin–orbit coupling a gap in r²SCAN+U is usually too narrow, so it needn't be nearer the real one than the gap without."], "caution": "Some of these results are doubtful; see the notes after them.", "structure": {"cell": {"a": 5.354, "b": 7.681, "c": 5.617, "beta": 90.02}, "sites": [["Ca", "2a", 0.0194, 0, 0.4411], ["Fe", "2a", 0.0068, 0.2421, 0.9924], ["Fe", "2a", 0.4963, 0.2436, 0.5077], ["Am", "2a", 0.4869, 0.9653, 0.9288], ["O", "2a", 0.1204, 0.5014, 0.9638], ["O", "2a", 0.2056, 0.8117, 0.7184], ["O", "2a", 0.2093, 0.1927, 0.7086], ["O", "2a", 0.2957, 0.8115, 0.2084], ["O", "2a", 0.314, 0.1966, 0.192], ["O", "2a", 0.396, 0.4982, 0.451]], "relaxed_in": "r²SCAN+U (U = 2.5 eV on Fe)", "starting_structure": "a guess, made by putting other elements into another crystal's structure, with its cell estimated from like compounds, by learned potentials and a fit to DFT's volumes"}, "values": {"magnetic_order": "antiferromagnetic", "kind_of_order_is_decided_in_this_method": true, "net_moment_μB_per_formula_unit": 0.0, "site_moments_μB": {"Fe1": [3.89, -3.89], "Fe2": [3.87, -3.87], "Am": [4.66, -4.66], "O1": [0.08, -0.08], "O2": [0.06, -0.06], "O4": [0.06, -0.06], "O6": [0.03, -0.03]}, "with_spin_orbit": {"sizes_of_spin_moments_μB": {"Fe": 3.88, "Am": 4.45}}, "without_it_on_the_same_k_points": {"sizes_of_spin_moments_μB": {"Fe": 3.88, "Am": 4.66}}, "list_of_orders": [{"order": "the ground state's order (spins opposed in half of the Am–Fe pairs at 3.08 Å, half at 3.26 Å, all of the Fe–Fe pairs at 3.84 Å, all at 3.88 Å and all of the Am–Am pairs at 3.93 Å)", "energy_meV_per_magnetic_atom": -134}, {"order": "spins opposed in all of the Am–Fe pairs at 3.08 Å, none at 3.26 Å, none of the Fe–Fe pairs at 3.84 Å, all at 3.88 Å and none of the Am–Am pairs at 3.93 Å", "energy_meV_per_magnetic_atom": -115}, {"order": "spins opposed in none of the Am–Fe pairs at 3.08 Å, all at 3.26 Å, none of the Fe–Fe pairs at 3.84 Å, all at 3.88 Å and none of the Am–Am pairs at 3.93 Å", "energy_meV_per_magnetic_atom": -113}, {"order": "Am opposed to Fe (spins opposed in all of the Am–Fe pairs at 3.08 Å, all at 3.26 Å, none of the Fe–Fe pairs at 3.84 Å, none at 3.88 Å and none of the Am–Am pairs at 3.93 Å)", "energy_meV_per_magnetic_atom": -22}, {"order": "parallel spins", "energy_meV_per_magnetic_atom": 0}]}, "ground_state": {"method": "r²SCAN+U", "program": "dft", "energy_above_hull_meV_per_atom": 55}, "notes_on_the_results": {"notes": ["By their coarse meshes of k-points, the list's energies can be several meV off.", "The crystal's relaxation began in space group P-1 with 20 atoms in the primitive cell, and didn't keep that symmetry.", "Spins are opposed in all of the Am–Fe2 pairs at 2.99 Å and in none of the Am–Fe1 pairs at 3.18 Å. The pairs that O bridges at over 140° are Fe–O–Fe at 3.78 to 3.98 Å (141 to 150°), all opposed.", "This is the lowest state found from 39 collinear starts. The list's distances and energies, per Fe or Am atom, are from rougher runs with fewer k-points, on one structure from earlier in the search, far from the final one. With the two compared states relaxed and with the full k-points, this state lies 124 meV per Fe or Am atom below parallel spins. The list leaves out further states, from −94 up. In the list, the states at −22 and 0 are metals."]}}